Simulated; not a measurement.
{"formula": "BaCaCdSb2", "space_group": "Cmc2_1", "property": "quasiparticle band gap", "method": {"name": "G₀W₀ from r²SCAN, without phonons or spin–orbit coupling, but for the values that name the coupling", "program": "dft", "known_error": "In our tests on 16 semiconductors with heavy atoms, none an oxide, G₀W₀ from r²SCAN missed the measured band gap by 0.2 eV on average without spin–orbit coupling, and by 0.13 with it."}, "notes": ["For the gap with spin–orbit coupling, each band edge is moved as the coupling moves it in r²SCAN.", "The DFT code gives the quasiparticle levels, and our own scripts extrapolate them in plane waves and k-points and interpolate them onto a denser mesh of k-points.", "Coordinates of k are in the reciprocal axes of the conventional cell."], "structure": {"cell": {"a": 4.733, "b": 18.704, "c": 7.415}, "sites": [["Ba", "4a", 0, 0.1978, 0], ["Ca", "4a", 0, 0.0206, 0.3007], ["Cd", "4a", 0, 0.406, 0.132], ["Sb", "4a", 0, 0.1663, 0.5169], ["Sb", "4a", 0, 0.4413, 0.5195]], "relaxed_in": "r²SCAN+rVV10", "starting_structure": "a calculated one from the Open Quantum Materials Database"}, "values": {"band_gap_eV": 1.07, "gap_type": "indirect", "valence_top_at": "Γ", "conduction_bottom_at": "zone-boundary point k = (0, 1, 0)", "least_direct_gap_eV": 1.32, "least_direct_gap_at": "near k = (0, 0.32, 0)", "numerical_error_eV": 0.07, "quasiparticle_weight_at_valence_top": 0.77, "quasiparticle_weight_at_conduction_bottom": 0.77, "gap_between_the_same_states_in_r²SCAN_eV": 0.6, "gap_between_the_same_states_with_bare_exchange_eV": 5.1, "band_gap_with_spin_orbit_eV": 0.92, "least_direct_gap_with_spin_orbit_eV": 1.19}, "ground_state": {"method": "r²SCAN+rVV10", "program": "dft", "energy_above_hull_meV_per_atom": 0, "band_gap_eV": 0.57, "band_gap_with_spin_orbit_eV": 0.42, "magnetic_order": "none"}, "notes_on_the_results": {"notes": ["G₀W₀ starts from r²SCAN without rVV10, whose gap on this structure is 0.60 eV.", "On 40 k-points, with the screening and the empty bands cut off at 100 eV, G₀W₀'s gap is an unconverged 0.97 eV. Extrapolating the mesh, from 10 and 40 points, changes that by +0.05 eV. Extrapolating the basis, by runs with harder PAW files and cutoffs of up to 260 eV on a coarser mesh, and by a remainder that is fitted to higher cutoffs in small cells, changes it by +0.05 eV. The numerical error is about ±0.07 eV, mostly from the basis."]}, "run_times": {"this_property": ["G₀W₀@r²SCAN quasiparticle energies with their ground state, 3 runs (10 atoms): from 28 s (4 k-points, 815 bands, 100 eV screening cutoff) to 2.0 min (10 k-points, 815 bands, 100 eV screening cutoff) on 4 vCPUs (Intel Xeon), summing to 3.5 min.", "G₀W₀@r²SCAN quasiparticle energies with their ground state, 3 runs (10 atoms): from 25 s (4 k-points, 1,662 bands, 165 eV screening cutoff) to 72 s (40 k-points, 815 bands, 100 eV screening cutoff) on 16 vCPUs (AMD EPYC), summing to 2.6 min.", "r²SCAN+rVV10 single point with band energies, 2 runs (10 atoms, 80 k-points): 19 s (bands at 7 k-points) and 19 s (bands at 2 k-points) on 4 vCPUs (Intel Xeon).", "r²SCAN single point, 2 runs (10 atoms): 14 s (36 k-points) and 29 s (144 k-points) on 4 vCPUs (AMD EPYC).", "r²SCAN single point with band energies (10 atoms, 80 k-points, bands at 102 k-points): 23 s on 16 vCPUs (AMD EPYC).", "r²SCAN single point with band energies, 4 runs (10 atoms, 80 k-points): from 24 s (bands at 14 k-points) to 34 s (bands at 18 k-points) on 4 vCPUs (AMD EPYC), summing to 1.9 min.", "r²SCAN+SOC single point with band energies (10 atoms, 48 k-points, with a search for the band edges over many further k-points): 29 s on 16 vCPUs (AMD EPYC).", "r²SCAN single point with band energies (10 atoms, 80 k-points, bands at 2 k-points): 20 s on 4 vCPUs (Intel Xeon).", "Together these used 84 vCPU-minutes."]}}